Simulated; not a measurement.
{"formula": "Rb2Li2CeS4", "space_group": "C2/m", "property": "effective masses", "method": {"name": "r²SCAN+rVV10 without spin–orbit coupling or phonons, as the bare bands' conductivity masses, averaged over each edge's carriers at 300 K", "program": "The DFT code and BoltzTraP2 26.3.1"}, "notes": ["A carrier's mass is the harmonic mean over directions.", "The distance to the next band is the least at one k-point, among the states within 0.1 eV of the edge.", "A density-of-states mass gives the effective density of states at 300 K, and can lie under the conductivity mass where a band isn't parabolic.", "Values are capped at 50 mₑ. A heavier mass is only rough, and the interpolation's noise can make it far too light.", "Coordinates of k are in the reciprocal axes of the conventional cell.", "The remaining notes are on the crystal's structure and ground state.", "r²SCAN leaves the 4f electron of trivalent Ce at the Fermi level, which can make an insulator a metal. A partly filled 4f shell has several states in r²SCAN, and a calculation can end in one that is up to 0.1 eV per atom above the lowest.", "The gap in r²SCAN+rVV10 is typically 20 to 30% too narrow, by our tests."], "caution": "Some of these results are doubtful; see the notes after them.", "structure": {"cell": {"a": 14.881, "b": 4.135, "c": 7.592, "beta": 109.71}, "sites": [["Rb", "4i", 0.1382, 0, 0.5623], ["Li", "4i", 0.3182, 0, 0.0116], ["Ce", "2a", 0, 0, 0], ["S", "4i", 0.1935, 0, 0.1592], ["S", "4i", 0.4822, 0, 0.2265]], "relaxed_in": "r²SCAN+rVV10", "starting_structure": "a calculated one from the Alexandria database"}, "values": {"electron_mass_mₑ": "over 50", "electron_masses_by_direction_mₑ": {"along b": 21, "at 3° from c": "over 50", "at 3° from the normal to the bc plane": "over 50"}, "electron_density_of_states_mass_mₑ": 28, "effective_density_of_conduction_states_at_300_K_per_cm3": 3.7e+21, "conduction_bottom_at": "Γ", "distance_to_the_next_conduction_band_eV": 0.01, "hole_mass_mₑ": 2.4, "hole_masses_by_direction_mₑ": {"along a": 1.1, "along b": 2.8, "normal to the ab plane": 22}, "hole_density_of_states_mass_mₑ": 3.2, "effective_density_of_valence_states_at_300_K_per_cm3": 1.4e+20, "valence_top_at": "zone-boundary point k = (1, 0, −0.5)", "distance_to_the_next_valence_band_eV": 0.18}, "ground_state": {"method": "r²SCAN+rVV10", "program": "dft", "energy_above_hull_meV_per_atom": 0, "magnetic_order": "none"}, "notes_on_the_results": {"notes": ["Electrons, whose edge lies at Γ: 20.8 mₑ along b, 540 at 3° from c and 1600 at 3° from the normal to the bc plane, with a harmonic mean of 59. Their density-of-states mass, with all bands and valleys, is 27.7 mₑ. At the edge's own wavevector, the next band lies 0.13 eV higher. Among the states within 0.1 eV of the edge, that vertical distance falls to about 0.01 eV.", "HSE06 puts the conduction bottom at zone-boundary point k = (0.5, 0.5, −0.5), so the electrons' masses may differ from these.", "With spin–orbit coupling the conduction bottom is at a point near k = (0.39, 0.5, −0.03), so the electrons' masses may differ from these.", "The conduction band may be cerium's 4f, which r²SCAN misplaces.", "The remaining notes are on the crystal's structure and ground state.", "Its Ce comes out tetravalent, with no moment, which is doubtful in a compound without N, O, F or Cl: in our tests Ce was trivalent in all 30 such compounds that had a gap and a measured structure, though most of their formulas ask for that. So the real crystal, if it exists, may have moments on Ce, and then a narrower gap or none, whatever the method's usual error."], "on_the_method": {"known_error": "We have no test on bands as narrow as its electrons', whose masses depend strongly on the functional, and whose real carriers often hop as small polarons."}}, "run_times": {"this_property": ["r²SCAN+rVV10 single point with band energies, 5 runs (9 atoms, 48 k-points): from 7 s (bands at 72 k-points) to 13 s (bands at 320 k-points) on 16 vCPUs (AMD EPYC), summing to 50 s.", "BoltzTraP2, band interpolation and Boltzmann transport (9 atoms, 11 bands, 589 irreducible k-points): 8 s on 4 vCPUs (Intel Xeon).", "Together these used 14 vCPU-minutes."]}}